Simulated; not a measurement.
{"formula": "HfTiAgAu", "space_group": "P4mm", "property": "magnetic ground state among collinear orders", "method": {"name": "r²SCAN", "program": "dft", "known_error": "On metals with no moment on V to Ni or in an f shell in our tests, it told rightly whether a magnet has a net moment or is an antiferromagnet in 4 of 7, gave moments to 7 of 18 that have no magnetic order, and made weak magnets' moments several times too large. Its competing phases and elements may have used any of our builds. Put on one zero, their energies agreed within 0.13 meV per atom in nine of ten, but about one magnetic run in fifty ended in another state."}, "notes": ["The moments are spins alone, and a site's is that within a sphere whose radius is about 0.4 of its atom's shortest bond.", "The values with spin–orbit coupling rest on a further run, with no atom moved and the spins started along c. All the others leave it out."], "caution": "Some of these results are doubtful; see the notes after them.", "structure": {"cell": {"a": 3.407, "c": 6.258}, "sites": [["Hf", "1a", 0, 0, 0], ["Ti", "1b", 0.5, 0.5, 0.2806], ["Ag", "1a", 0, 0, 0.5065], ["Au", "1b", 0.5, 0.5, 0.7585]], "relaxed_in": "r²SCAN", "starting_structure": "a calculated one from the Alexandria database"}, "values": {"magnetic_order": "antiferromagnetic", "kind_of_order_is_decided_in_this_method": true, "net_moment_μB_per_formula_unit": 0.0, "site_moments_μB": {"Ti": [0.72, -0.72]}, "with_spin_orbit": {"sizes_of_spin_moments_μB": {"Ti": 0.73}}, "without_it_on_the_same_k_points": {"sizes_of_spin_moments_μB": {"Ti": 0.73}}, "list_of_orders": [{"order": "the ground state's order (spins opposed in all of the Ti–Ti pairs at 3.40 Å and all at 6.27 Å)", "energy_meV_per_magnetic_atom": -13.7}, {"order": "spins opposed in all of the Ti–Ti pairs at 3.40 Å and none at 6.27 Å", "energy_meV_per_magnetic_atom": -10.1}, {"order": "no moments", "energy_meV_per_magnetic_atom": 0}]}, "ground_state": {"method": "r²SCAN", "program": "dft", "energy_above_hull_meV_per_atom": 39}, "notes_on_the_results": {"notes": ["By their coarse meshes of k-points, the list's energies can be several meV off.", "Spins are opposed in all of the Ti–Ti pairs at 3.41 Å and in none at 4.82 Å. The spins form alternating (111) layers, 2.2 Å apart. Only some starts reach its moments, and DFT often gives such a metal moments that the real one lacks, so this one's may not be real.", "This is the lowest state found from nine collinear starts. The list's distances and energies, per Ti, are from rougher runs with fewer k-points, on the structure relaxed from parallel spins. With the two compared states relaxed and with the full k-points, this state lies 12.4 meV per Ti below the state without moments."]}}